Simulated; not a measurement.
{"formula": "NaPb2LaS4", "space_group": "I4/mmm", "property": "spin–orbit splittings at the band edges", "method": {"name": "r²SCAN with spin–orbit coupling", "program": "dft", "known_error": "In our tests on 11 semiconductors with no atom heavier than tellurium, r²SCAN's split-off energies were typically 5% under the measured ones (in Carrier and Wei, arXiv:cond-mat/0403409), while its gaps are usually too narrow, and its spin splittings have had only one test against measurement (Sakano et al., arXiv:1205.3005)."}, "notes": ["The bands, and so the gap, were made self-consistent with spin–orbit coupling, with no atom moved.", "The crystal has an inversion, which with time reversal keeps every level twofold, so no band's spins are split.", "Coordinates of k are in the reciprocal axes of the conventional cell.", "The remaining notes are on the crystal's structure and ground state.", "Without spin–orbit coupling, the gap in r²SCAN+rVV10 of a compound of Pb, Bi or Po can be far wider than the real one, as it is in PbTe and Bi₂Te₃.", "With spin–orbit coupling a gap in r²SCAN+rVV10 is usually too narrow, so it needn't be nearer the real one than the gap without."], "values": {"r²SCAN_gap_without_the_coupling_eV": 1.16, "r²SCAN_gap_with_the_coupling_eV": 0.44, "valence_top_at": "zone-boundary point k = (0.5, 0.5, 0)", "conduction_bottom_at": "zone-boundary point k = (0.5, 0.5, 0)", "valence_spin_splitting_meV": 0, "valence_spin_splitting_coefficient_α_eV_Å": 0, "conduction_spin_splitting_meV": 0, "conduction_spin_splitting_coefficient_α_eV_Å": 0}, "structure": {"cell": {"a": 5.87, "c": 11.856}, "sites": [["Na", "2a", 0, 0, 0], ["Pb", "4d", 0, 0.5, 0.25], ["La", "2b", 0, 0, 0.5], ["S", "4c", 0, 0.5, 0], ["S", "4e", 0, 0, 0.2567]], "relaxed_in": "r²SCAN+rVV10", "starting_structure": "a calculated one from the Alexandria database"}, "ground_state": {"method": "r²SCAN+rVV10", "program": "dft", "energy_above_hull_meV_per_atom": 0, "magnetic_order": "none"}, "notes_on_the_results": {"notes": ["Without the coupling, the conduction edge at the zone-boundary point k = (0.5, 0.5, 0) has three levels within 707 meV. With it, the second pair of levels there lies 956 meV higher than the first, and the third 1.21 eV higher. The closest fit to one threefold level has a split-off energy of 957 meV. That doesn't count as a value, since levels so far apart may be unrelated, and fit by chance.", "Without the coupling, the valence edge isn't a threefold level that lies clear of the other bands, so it gets no split-off energy."]}, "run_times": {"this_property": ["r²SCAN single point, 2 runs (8 atoms): 5 s (75 k-points) and 7 s (200 k-points) on 4 vCPUs (AMD EPYC).", "r²SCAN single point with band energies, 2 runs (8 atoms, 75 k-points): 7 s (bands at 19 k-points) and 9 s (bands at 50 k-points) on 4 vCPUs.", "r²SCAN+SOC single point with band energies (8 atoms, 75 k-points, with a search for the band edges over many further k-points): 14 s on 16 vCPUs (AMD EPYC).", "Together these used 5.6 vCPU-minutes."]}}